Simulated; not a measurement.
{"material": "amorphous SiO₂/largely crystalline HfO₂ with an oxide layer of 75% Mg and 25% Ga", "family": "dipole layers between amorphous silica and largely crystalline hafnia", "design": {"dopant": "Ga", "codopant": "Mg", "share": 75}, "added_cations_1e14_per_cm2": {"Ga": 1.81, "Mg": 5.44}, "method": "Learned potentials made this structure. NEP89 quenched the two films, and PET-MAD relaxed them, and then, with every mass set to 25 u, melted the middle of the stack at 5000 K, held it at 3200 K for 4.5 ps, cooled it to 1400 K in 9 ps and then to 100 K, and relaxed it. r²SCAN at 500 eV (PAW, Γ point, dipole correction) then relaxed it for up to 12 steps, towards 0.12 eV/Å. Atoms tagged 0 stayed where the potentials put them, and those tagged 2 moved as one body. The undoped stacks' and crystalline oxides' values were calculated beforehand in the DFT code, with the same PAW files. A threshold shift is the vacuum step of a blank, which is the same stack with a layer of HfO₂, less this stack's.", "check_against_measurements": "This method missed its check: for six elements, differences between mean shifts were 0.32 V off, where 0.25 was allowed and predicting no change gives 0.44. That supports a large change's direction, and not its size. The other quantities are unchecked. No measured shift was compared for Ga.", "limits": "There is no silicon channel, gate metal or fixed charge, and the layer was put at the interface by hand. The potentials have no explicit long-range electrostatics. PET-MAD's energies favour large dipoles more than r²SCAN's do, so it probably exaggerates differences between layers. The slab's free faces can set its gap. The melt's height is fixed by an assumed volume for each oxide, which the added thickness mostly repeats.", "note": "This is one small glass. Its step scatters from glass to glass by 0.6 to 1.2 V, depending on the layer, so only the mean of many is a prediction. A state's shares are as the DFT code divides it among the atoms, and another division would give other shares.", "zero_of_the_shifts": "The blank only adds HfO₂ to HfO₂, which should shift nothing, yet its vacuum step lies 0.26 ± 0.05 V from that of the stack with no layer, for an unknown cause. So the zero of these shifts is unsure by about that much, and those from the blank were mostly more negative than the measured ones. This layer's mean shift is negative from the blank and positive from the stack with no layer, so the calculation doesn't show which way it moves a threshold.", "threshold_shift_of_all_cells_V": {"mean": -0.257, "standard_error": 0.077, "cells": 128, "mean_from_the_stack_with_no_layer": 0.007}, "r2SCAN": {"vacuum_step_hafnia_less_silica_eV": -1.871, "slab_gap_eV": 3.478, "highest_filled_state_shares": {"O": 0.94, "Si": 0.04, "Hf": 0.0, "Ga": 0.0, "Mg": 0.02}, "lowest_empty_state_shares": {"O": 0.45, "Si": 0.01, "Hf": 0.48, "Ga": 0.05, "Mg": 0.01}, "threshold_shift_V": 1.103, "largest_force_left_eV_per_angstrom": 0.036, "dopants": {"Ga": {"effective_coordination_number": 3.8, "oxygen_bond_angstrom": 1.848, "share_of_its_oxygens_on_Si": 0.25, "share_of_its_oxygens_on_Hf": 0.62}, "Mg": {"effective_coordination_number": 4.21, "oxygen_bond_angstrom": 2.021, "share_of_its_oxygens_on_Si": 0.71, "share_of_its_oxygens_on_Hf": 0.62}}, "Si_O_Si_bridges": 37, "oxygens_on_one_Si": 23, "O_O_bonds": 0}, "structure_from_the_learned_potentials": {"cell_angstrom": [10.5, 10.5, 28.0], "elements": "O Si Si O O Si Si O O Si O O O O O O Si Si O O O O O Si O O O O O Si O O Si Si Si O O O O O Si O Si O O Si O Si O O O O O O Si Si Si O Si O Si O O O O O Si Si Si O O O O O Hf O O O O O Hf O Hf O Hf O O O O Hf O O O O O Hf O Hf Hf O Hf O O Hf Hf O O O O Hf O O Hf O O Hf Hf O Hf Hf O Hf Hf O O O Hf O O O O Hf O Hf O O Hf Hf O O O O O O Ga Mg Mg O Mg O Mg O Ga O O O Mg O O O Mg", "tags": "10001001011011011111001100001111101001110010110010011001110010110010011122221221212122121122222112222121121211221221121211111121211221122211111111111111111111111", "positions_angstrom": [[1.798, 3.617, 10.486], [0.858, 0.258, 6.434], [0.683, 7.931, 6.087], [0.767, 7.976, 7.717], [7.978, 2.285, 10.607], [5.648, 7.048, 6.341], [1.409, 3.101, 6.5], [5.438, 7.131, 17.213], [6.904, 7.275, 5.289], [3.071, 4.377, 16.315], [0.422, 9.361, 12.087], [8.52, 2.298, 7.962], [5.901, 8.241, 11.805], [5.375, 1.878, 11.561], [2.857, 6.079, 7.806], [0.776, 1.311, 10.146], [5.31, 8.709, 10.364], [6.157, 8.36, 13.416], [8.784, 7.648, 11.317], [2.247, 8.521, 9.467], [10.346, 3.455, 6.241], [1.143, 9.414, 5.553], [3.289, 5.597, 15.286], [9.555, 9.108, 11.193], [4.306, 6.373, 5.685], [8.108, 4.556, 6.74], [7.948, 8.412, 7.374], [8.141, 2.042, 5.489], [8.654, 10.398, 11.463], [7.361, 2.432, 9.146], [7.251, 5.314, 11.624], [1.626, 4.922, 12.634], [4.322, 8.154, 17.934], [8.178, 8.204, 5.753], [4.794, 1.22, 10.179], [1.36, 10.481, 7.957], [1.685, 6.778, 5.559], [3.417, 1.798, 9.627], [6.544, 9.156, 9.395], [1.925, 0.702, 13.774], [8.206, 0.493, 6.042], [6.148, 6.028, 7.489], [10.484, 4.609, 12.619], [6.993, 0.261, 7.137], [10.164, 3.001, 12.662], [0.769, 10.07, 13.519], [1.627, 2.932, 8.087], [8.802, 3.104, 6.566], [10.071, 9.203, 9.658], [5.395, 8.51, 7.07], [6.852, 3.969, 8.992], [9.859, 5.311, 11.307], [4.51, 7.496, 9.636], [9.749, 0.4, 6.557], [2.838, 5.842, 6.212], [1.86, 2.286, 9.558], [8.474, 6.082, 10.837], [8.999, 8.003, 15.074], [6.639, 9.308, 7.806], [1.596, 1.596, 5.866], [2.529, 4.813, 11.197], [2.412, 4.269, 5.927], [4.559, 10.139, 10.536], [5.993, 1.506, 9.097], [9.667, 7.594, 5.563], [8.064, 9.692, 5.048], [2.978, 7.082, 9.19], [0.899, 9.18, 8.808], [7.376, 5.182, 8.058], [8.274, 6.008, 9.193], [4.582, 1.288, 15.439], [2.396, 6.155, 10.37], [4.527, 6.594, 21.141], [4.197, 8.344, 22.952], [3.049, 10.094, 22.526], [7.006, 4.844, 22.906], [5.827, 4.97, 19.262], [9.45, 8.347, 22.949], [7.049, 10.098, 20.946], [3.477, 8.408, 16.448], [0.385, 1.344, 21.419], [0.878, 7.075, 16.946], [5.642, 4.843, 21.427], [6.784, 9.899, 16.654], [3.052, 3.094, 22.523], [1.754, 4.85, 22.902], [1.266, 8.787, 14.397], [7.055, 6.588, 20.944], [8.021, 6.16, 17.141], [6.554, 10.106, 18.65], [4.525, 3.094, 21.133], [4.523, 10.097, 21.141], [9.776, 6.598, 21.136], [1.752, 1.344, 22.892], [9.449, 4.85, 22.952], [2.711, 0.41, 18.801], [4.38, 9.854, 18.143], [8.305, 6.594, 22.529], [5.64, 1.346, 21.431], [9.447, 1.34, 22.947], [8.303, 3.095, 22.534], [7.069, 9.713, 13.72], [1.799, 3.098, 20.94], [1.082, 3.175, 18.666], [8.849, 2.907, 14.331], [7.055, 3.095, 20.948], [3.11, 2.28, 18.625], [9.775, 3.098, 21.144], [9.749, 5.032, 14.036], [6.013, 3.776, 12.181], [9.769, 10.094, 21.131], [7.008, 8.344, 22.898], [8.489, 9.878, 15.299], [1.799, 10.091, 20.939], [1.804, 6.594, 20.939], [6.919, 6.689, 18.641], [8.26, 6.174, 15.164], [4.194, 1.349, 22.952], [1.428, 8.805, 16.274], [3.051, 6.593, 22.527], [7.373, 2.446, 13.181], [5.222, 3.169, 18.606], [1.436, 6.556, 18.725], [4.517, 3.867, 16.841], [0.397, 4.903, 19.373], [0.707, 1.104, 19.228], [0.39, 4.848, 21.425], [10.084, 9.752, 16.843], [1.756, 8.346, 22.896], [8.112, 8.574, 18.813], [0.536, 8.373, 19.298], [8.303, 10.094, 22.528], [7.006, 1.348, 22.907], [9.678, 9.797, 18.753], [5.646, 8.265, 19.286], [4.196, 4.84, 22.946], [0.389, 8.348, 21.421], [5.638, 8.346, 21.427], [6.651, 6.951, 14.158], [5.586, 1.297, 19.343], [2.421, 3.213, 15.328], [8.299, 0.777, 18.649], [7.646, 4.168, 15.217], [3.19, 7.434, 18.804], [8.441, 2.194, 17.453], [5.037, 9.949, 15.653], [9.733, 1.646, 11.158], [9.871, 0.23, 14.058], [3.316, 4.368, 13.722], [2.167, 4.669, 17.642], [4.575, 7.028, 15.357], [5.21, 3.917, 13.918], [2.786, 1.366, 15.255], [4.008, 4.512, 11.764], [4.785, 8.61, 14.219], [8.431, 1.511, 15.723], [7.096, 0.79, 12.136], [6.74, 2.831, 17.446], [10.066, 2.982, 17.493], [2.13, 0.281, 16.88], [5.866, 2.997, 15.53]]}, "structure_after_r2SCAN": {"cell_angstrom": [10.5, 10.5, 28.0], "elements": "O Si Si O O Si Si O O Si O O O O O O Si Si O O O O O Si O O O O O Si O O Si Si Si O O O O O Si O Si O O Si O Si O O O O O O Si Si Si O Si O Si O O O O O Si Si Si O O O O O Hf O O O O O Hf O Hf O Hf O O O O Hf O O O O O Hf O Hf Hf O Hf O O Hf Hf O O O O Hf O O Hf O O Hf Hf O Hf Hf O Hf Hf O O O Hf O O O O Hf O Hf O O Hf Hf O O O O O O Ga Mg Mg O Mg O Mg O Ga O O O Mg O O O Mg", "tags": "10001001011011011111001100001111101001110010110010011001110010110010011122221221212122121122222112222121121211221221121211111121211221122211111111111111111111111", "positions_angstrom": [[1.781, 3.598, 10.496], [0.858, 0.258, 6.434], [0.683, 7.931, 6.087], [0.767, 7.976, 7.717], [7.956, 2.292, 10.607], [5.648, 7.048, 6.341], [1.409, 3.101, 6.5], [5.374, 7.23, 17.172], [6.904, 7.275, 5.289], [3.006, 4.453, 16.271], [0.395, 9.382, 12.042], [8.52, 2.298, 7.962], [5.849, 8.251, 11.805], [5.332, 1.923, 11.536], [2.857, 6.079, 7.806], [0.756, 1.308, 10.139], [5.285, 8.715, 10.354], [6.099, 8.432, 13.405], [8.747, 7.672, 11.308], [2.244, 8.534, 9.475], [10.346, 3.455, 6.241], [1.143, 9.414, 5.553], [3.237, 5.668, 15.242], [9.522, 9.126, 11.157], [4.306, 6.373, 5.685], [8.108, 4.556, 6.74], [7.948, 8.412, 7.374], [8.141, 2.042, 5.489], [8.626, 10.416, 11.434], [7.355, 2.433, 9.139], [7.238, 5.347, 11.622], [1.586, 4.956, 12.606], [4.247, 8.234, 17.892], [8.178, 8.204, 5.753], [4.774, 1.233, 10.162], [1.36, 10.481, 7.957], [1.685, 6.778, 5.559], [3.398, 1.79, 9.6], [6.531, 9.145, 9.394], [1.872, 0.746, 13.721], [8.206, 0.493, 6.042], [6.148, 6.028, 7.489], [10.442, 4.662, 12.602], [6.993, 0.261, 7.137], [10.114, 3.056, 12.656], [0.732, 10.097, 13.467], [1.627, 2.932, 8.087], [8.802, 3.104, 6.566], [10.05, 9.2, 9.628], [5.395, 8.51, 7.07], [6.852, 3.969, 8.992], [9.842, 5.345, 11.273], [4.486, 7.49, 9.643], [9.749, 0.4, 6.557], [2.838, 5.842, 6.212], [1.844, 2.278, 9.551], [8.452, 6.112, 10.822], [8.962, 8.064, 15.054], [6.639, 9.308, 7.806], [1.596, 1.596, 5.866], [2.484, 4.829, 11.166], [2.412, 4.269, 5.927], [4.554, 10.154, 10.53], [5.984, 1.512, 9.092], [9.667, 7.594, 5.563], [8.064, 9.692, 5.048], [2.956, 7.087, 9.178], [0.899, 9.18, 8.808], [7.376, 5.182, 8.058], [8.259, 6.023, 9.185], [4.509, 1.372, 15.401], [2.327, 6.164, 10.338], [4.459, 6.685, 21.102], [4.129, 8.434, 22.913], [2.98, 10.185, 22.487], [6.938, 4.935, 22.867], [5.756, 5.056, 19.224], [9.382, 8.438, 22.91], [6.98, 10.188, 20.908], [3.386, 8.475, 16.418], [0.316, 1.435, 21.381], [0.81, 7.148, 16.906], [5.573, 4.934, 21.389], [6.723, 9.988, 16.613], [2.983, 3.184, 22.485], [1.685, 4.94, 22.863], [1.238, 8.816, 14.344], [6.986, 6.679, 20.906], [7.943, 6.239, 17.108], [6.485, 10.196, 18.604], [4.456, 3.185, 21.094], [4.455, 10.188, 21.103], [9.708, 6.688, 21.097], [1.684, 1.435, 22.853], [9.381, 4.94, 22.914], [2.642, 0.5, 18.739], [4.318, 9.935, 18.082], [8.236, 6.685, 22.49], [5.571, 1.437, 21.392], [9.379, 1.431, 22.909], [8.235, 3.186, 22.495], [7.037, 9.767, 13.679], [1.731, 3.189, 20.901], [1.013, 3.27, 18.618], [8.788, 2.99, 14.306], [6.986, 3.186, 20.909], [3.043, 2.363, 18.575], [9.707, 3.189, 21.105], [9.699, 5.117, 14.001], [5.969, 3.817, 12.151], [9.701, 10.185, 21.092], [6.94, 8.435, 22.859], [8.437, 9.934, 15.257], [1.731, 10.182, 20.9], [1.735, 6.685, 20.901], [6.842, 6.776, 18.599], [8.208, 6.244, 15.134], [4.125, 1.44, 22.913], [1.342, 8.875, 16.218], [2.983, 6.684, 22.488], [7.313, 2.492, 13.172], [5.161, 3.254, 18.561], [1.367, 6.641, 18.679], [4.45, 3.946, 16.806], [0.336, 4.989, 19.34], [0.645, 1.19, 19.186], [0.322, 4.939, 21.386], [10.016, 9.822, 16.812], [1.688, 8.437, 22.857], [8.038, 8.667, 18.782], [0.468, 8.461, 19.258], [8.234, 10.184, 22.489], [6.937, 1.439, 22.868], [9.608, 9.883, 18.714], [5.567, 8.356, 19.251], [4.128, 4.931, 22.908], [0.32, 8.439, 21.382], [5.569, 8.436, 21.389], [6.583, 7.032, 14.171], [5.501, 1.379, 19.306], [2.354, 3.282, 15.296], [8.232, 0.866, 18.608], [7.584, 4.242, 15.187], [3.127, 7.495, 18.766], [8.376, 2.275, 17.403], [4.952, 10.038, 15.648], [9.719, 1.67, 11.148], [9.83, 0.236, 14.015], [3.276, 4.437, 13.68], [2.102, 4.752, 17.597], [4.514, 7.114, 15.323], [5.165, 3.982, 13.882], [2.717, 1.438, 15.192], [3.975, 4.559, 11.718], [4.734, 8.72, 14.205], [8.42, 1.574, 15.686], [7.081, 0.842, 12.09], [6.667, 2.888, 17.398], [9.99, 3.085, 17.463], [2.059, 0.354, 16.838], [5.798, 3.064, 15.492]]}, "run_times": ["melt and quench of 2 cells with the learned potential PET-MAD, 64 runs (161 atoms): 2,047 to 5,762 s each on 4 vCPUs (AMD EPYC, Intel Xeon).", "r²SCAN relaxation, 128 runs (161 atoms): 95 to 1,109 s each on 16 vCPUs (AMD EPYC, Intel Xeon).", "HSE06 single point, 4 runs (161 atoms): 437 to 727 s each on 16 vCPUs (AMD EPYC, Intel Xeon)."]}